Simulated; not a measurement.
{"material": "amorphous Hf₆₅Y₂₇Sc₈ oxide", "family": "amorphous high-κ oxides", "design": {"base": "Hf", "second": "Sc", "second_percent": 8, "third": "Y", "third_percent": 27, "fourth": null, "fourth_percent": 0, "nitrogen": 0}, "nominal_atomic_percent": {"Hf": 23.01, "O": 64.6, "Sc": 2.83, "Y": 9.56}, "method": "One cell of this glass, which learned potentials quenched from the melt and DFT then relaxed. One cell's values scatter about the glass's. Springs kept the hot anions from pairing. So fast a quench leaves more disorder than a real glass has, and the composition may really crystallise or unmix. VASP then calculated the cells in r²SCAN+rVV10 at one k-point, without spin. A cell counts as relaxed if no force is over 0.15 eV/Å. A learned potential proposes how the ions follow a strain or a field, and directions in which it slides are pinned. That can leave one cell's modulus a fifth too high. The moduli are Voigt's averages, an upper bound. Neighbours are counted within 1.32 times the cation's usual distance to its three nearest anions, and their means are over the cations. The mean bond length averages each kind of bond's median. The formation energy is from the elements' crystals and molecules, whose runs had their own cutoff and k-meshes, with no correction. The electrons' responses are plain r²SCAN's. The spectrum is of independent electrons on a finer mesh, with the empty bands raised by HSE06's shift. Tauc's line is fitted where α is 30,000 to 200,000 per cm, and no gap is given where it ends well below the cells' lowest transitions. The index is at 633 nm, from ε∞ in a finite field, with that spectrum's dispersion.", "check_against_measurements": {"summary": "Against measurements on dense films and bulk glasses of oxides and oxynitrides, this method's mean error, and its root-mean-square error in a change, were: density 1% low and 5% (45 cases); Young's modulus 18% low and 21% (29 cases); index 1% high and 3% (34 cases); dielectric constant κ 3% low and 37% (76 cases); Tauc gap 13% low and 23% (31 cases, and 1 with no value). Over amorphous materials of all sorts, they were 1% high and 2% for 50 bond lengths, and 1% high and 13% for 53 coordination numbers. No formation energy or thermal conductivity was compared.", "properties": {"density": {"bar": "met", "least_change_taken_as_resolved": "12%"}, "Young's modulus": {"bar": "missed, with an error in a change of 21% (23% among films), against a bar of 11% and 64% for predicting no change", "least_change_taken_as_resolved": "26%"}, "refractive index": {"bar": "missed, with an error in a change of 4.1% among films, against a bar of 3.5% and 19% for predicting no change", "least_change_taken_as_resolved": "7%"}, "dielectric constant κ": {"bar": "missed, with an error in a change of 37% (45% among films), against a bar of 15% and 90% for predicting no change", "least_change_taken_as_resolved": "57%"}, "Tauc gap": {"bar": "missed, with an error in a change of 23%, against a bar of 9% and 39% for predicting no change", "least_change_taken_as_resolved": "26%"}, "mean bond length": {"bar": "missed, with an error in a change of 2.7% among films, against a bar of 2% and 22% for predicting no change", "least_change_taken_as_resolved": "4%"}, "mean coordination number": {"bar": "missed, with an error in a change of 13% (15% among films), against a bar of 10% and 69% for predicting no change", "least_change_taken_as_resolved": "17%"}}}, "atoms_in_the_cell": {"Hf": 23, "O": 64, "Sc": 2, "Y": 10}, "density_g_per_cm3": 8.428, "youngs_modulus_gpa": 152.989, "mean_coordination": 6.8, "mean_bond_length_angstrom": 2.176, "formation_energy_ev_per_atom": -3.817, "static_dielectric_constant": 23.741, "refractive_index": 2.105, "tauc_gap_ev": 5.615, "bulk_modulus_gpa": 159.256, "shear_modulus_gpa": 57.09, "electronic_dielectric_constant": 4.305, "hse06_gap_between_levels_at_gamma_ev": 5.633, "failures": [], "structure_from_the_learned_potential": {"cubic_cell_side_angstrom": 10.67, "positions_angstrom": {"Hf": [[2.082, 9.181, 1.056], [6.883, 1.84, 1.68], [3.755, 3.074, 6.794], [6.861, 0.464, 4.659], [5.721, 8.337, 6.434], [4.189, 1.813, 10.314], [3.354, 6.141, 9.92], [1.624, 0.479, 8.288], [9.046, 2.605, 6.369], [6.168, 3.901, 4.681], [9.272, 1.205, 9.287], [6.404, 0.963, 7.814], [2.346, 8.028, 6.86], [7.245, 7.5, 9.711], [0.28, 0.978, 3.936], [3.43, 10.658, 5.173], [0.285, 7.887, 4.114], [5.484, 9.545, 2.017], [4.429, 9.159, 9.268], [3.506, 3.014, 3.221], [5.687, 4.424, 8.679], [10.558, 7.831, 9.099], [0.845, 4.734, 5.188]], "O": [[4.979, 2.421, 8.293], [8.172, 0.044, 8.029], [4.472, 2.476, 4.981], [0.222, 0.172, 9.917], [5.81, 7.745, 2.96], [0.606, 9.175, 7.69], [8.26, 0.929, 0.332], [9.116, 0.873, 5.256], [5.227, 0.795, 1.14], [5.846, 8.679, 0.199], [2.315, 2.181, 9.222], [1.834, 4.988, 10.529], [1.901, 4.265, 3.437], [3.559, 9.059, 2.359], [10.171, 9.791, 3.919], [8.096, 4.167, 5.501], [8.775, 7.871, 8.092], [7.417, 5.533, 8.624], [4.0, 8.456, 5.367], [10.155, 5.729, 4.123], [10.003, 5.949, 9.558], [6.705, 6.736, 5.876], [4.117, 7.501, 7.816], [7.368, 2.249, 3.634], [3.668, 5.885, 1.403], [4.488, 4.969, 3.979], [2.343, 1.299, 3.896], [5.385, 3.161, 2.513], [3.073, 9.773, 7.807], [6.241, 8.695, 8.327], [10.168, 1.909, 2.391], [10.538, 2.92, 4.832], [0.525, 8.072, 0.338], [0.891, 10.544, 1.912], [5.39, 10.583, 6.389], [1.581, 7.31, 2.601], [2.116, 4.091, 6.588], [3.658, 4.615, 8.564], [7.84, 3.539, 1.3], [7.331, 9.258, 5.323], [5.464, 4.297, 6.611], [5.633, 3.354, 10.503], [3.009, 2.535, 1.277], [9.545, 7.654, 5.55], [7.343, 10.468, 2.612], [7.993, 2.68, 8.415], [1.719, 6.731, 5.318], [1.71, 9.478, 5.222], [7.179, 5.196, 3.359], [1.543, 6.755, 8.316], [3.116, 8.071, 10.321], [10.264, 4.971, 1.489], [10.223, 4.442, 6.965], [5.271, 0.31, 9.34], [10.341, 2.903, 9.915], [5.387, 6.061, 9.974], [2.73, 1.274, 6.634], [7.712, 6.176, 0.602], [9.358, 7.873, 2.631], [6.969, 1.948, 6.11], [8.79, 8.488, 10.577], [2.883, 10.628, 10.432], [5.051, 0.023, 3.839], [10.557, 1.386, 7.525]], "Sc": [[1.586, 5.397, 1.763], [9.602, 6.791, 1.007]], "Y": [[9.335, 9.952, 1.579], [9.365, 9.633, 6.44], [8.617, 5.996, 6.822], [7.681, 7.274, 3.951], [1.043, 1.789, 0.679], [1.094, 4.279, 8.624], [8.68, 4.311, 10.158], [3.713, 7.02, 3.545], [9.11, 3.913, 3.122], [5.861, 5.134, 1.509]]}}, "structure_relaxed_by_dft": {"cubic_cell_side_angstrom": 10.637, "positions_angstrom": {"Hf": [[2.065, 9.136, 1.077], [6.833, 1.849, 1.651], [3.742, 3.077, 6.786], [6.852, 0.477, 4.642], [5.717, 8.318, 6.43], [4.162, 1.805, 10.283], [3.362, 6.114, 9.881], [1.615, 0.471, 8.241], [9.027, 2.59, 6.339], [6.158, 3.869, 4.68], [9.233, 1.214, 9.244], [6.383, 0.95, 7.802], [2.346, 7.987, 6.835], [7.2, 7.488, 9.684], [0.286, 0.966, 3.902], [3.431, 10.615, 5.182], [0.298, 7.856, 4.091], [5.459, 9.514, 2.035], [4.387, 9.146, 9.265], [3.505, 2.991, 3.222], [5.698, 4.376, 8.667], [10.506, 7.825, 9.067], [0.84, 4.717, 5.159]], "O": [[4.957, 2.395, 8.27], [8.168, 0.058, 7.954], [4.472, 2.447, 4.983], [0.202, 0.175, 9.892], [5.796, 7.693, 2.948], [0.621, 9.158, 7.666], [8.192, 0.931, 0.294], [9.066, 0.877, 5.202], [5.171, 0.777, 1.155], [5.785, 8.639, 0.206], [2.299, 2.164, 9.203], [1.811, 4.994, 10.479], [1.9, 4.239, 3.424], [3.545, 9.024, 2.373], [10.144, 9.749, 3.945], [8.098, 4.161, 5.468], [8.735, 7.868, 8.057], [7.405, 5.517, 8.626], [4.002, 8.406, 5.367], [10.163, 5.718, 4.035], [9.978, 5.937, 9.495], [6.696, 6.714, 5.885], [4.098, 7.466, 7.844], [7.325, 2.256, 3.618], [3.649, 5.848, 1.405], [4.465, 4.932, 3.987], [2.343, 1.289, 3.896], [5.368, 3.16, 2.508], [3.088, 9.752, 7.732], [6.213, 8.709, 8.315], [10.087, 1.875, 2.356], [10.516, 2.893, 4.793], [0.481, 8.098, 0.341], [0.895, 10.529, 1.933], [5.38, 10.552, 6.366], [1.565, 7.303, 2.546], [2.138, 4.136, 6.549], [3.658, 4.557, 8.562], [7.798, 3.554, 1.311], [7.312, 9.22, 5.301], [5.47, 4.276, 6.612], [5.648, 3.289, 10.492], [2.989, 2.536, 1.274], [9.554, 7.589, 5.547], [7.313, 10.455, 2.597], [7.937, 2.687, 8.399], [1.746, 6.701, 5.267], [1.713, 9.429, 5.203], [7.158, 5.176, 3.365], [1.53, 6.732, 8.275], [3.069, 8.031, 10.303], [10.217, 4.938, 1.439], [10.201, 4.411, 6.914], [5.265, 0.311, 9.335], [10.311, 2.893, 9.861], [5.389, 6.019, 9.954], [2.696, 1.295, 6.616], [7.696, 6.191, 0.623], [9.321, 7.883, 2.626], [6.949, 1.956, 6.095], [8.748, 8.477, 10.526], [2.869, 10.568, 10.373], [5.032, 0.013, 3.838], [10.524, 1.393, 7.479]], "Sc": [[1.585, 5.367, 1.751], [9.577, 6.791, 1.017]], "Y": [[9.307, 9.95, 1.547], [9.351, 9.598, 6.386], [8.595, 5.966, 6.831], [7.666, 7.24, 3.946], [1.029, 1.803, 0.667], [1.089, 4.282, 8.583], [8.673, 4.312, 10.16], [3.699, 6.978, 3.554], [9.074, 3.891, 3.11], [5.85, 5.139, 1.53]]}}, "run_times": ["melt and quench on the learned potential PET-MAD-S 1.6 (with VASP's single points, to correct its pressure), 6 runs (96 to 99 atoms): 6,951 to 12,329 s each on 4 vCPUs (AMD EPYC).", "r²SCAN+rVV10 relaxation in VASP, 6 runs (96 to 99 atoms): 421 to 693 s each on 16 vCPUs (AMD EPYC, Intel Xeon).", "r²SCAN response to a field in VASP, 4 runs (96 to 99 atoms): 1,819 to 2,531 s each on 16 vCPUs (AMD EPYC, Intel Xeon).", "r²SCAN+rVV10 force constants in VASP, 4 runs (96 to 99 atoms): 628 to 969 s each on 16 vCPUs (AMD EPYC, Intel Xeon).", "r²SCAN+rVV10 elastic constants in VASP, 6 runs (96 to 99 atoms): 1,113 to 3,016 s each on 16 vCPUs (AMD EPYC, Intel Xeon).", "HSE06 levels in VASP, 4 runs (96 to 99 atoms): 413 to 534 s each on 16 vCPUs (AMD EPYC).", "r²SCAN optical spectrum in VASP, 4 runs (96 to 99 atoms): 967 to 1,098 s each on 16 vCPUs (AMD EPYC)."]}